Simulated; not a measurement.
{"material": "amorphous SiO₂/largely crystalline HfO₂ with an oxide layer of 75% Nb and 25% Ge", "family": "dipole layers between amorphous silica and largely crystalline hafnia", "design": {"dopant": "Ge", "codopant": "Nb", "share": 75}, "added_cations_1e14_per_cm2": {"Ge": 1.81, "Nb": 5.44}, "method": "Learned potentials made this structure. NEP89 quenched the two films, and PET-MAD relaxed them, and then, with every mass set to 25 u, melted the middle of the stack at 5000 K, held it at 3200 K for 4.5 ps, cooled it to 1400 K in 9 ps and then to 100 K, and relaxed it. r²SCAN at 500 eV (PAW, Γ point, dipole correction) then relaxed it for up to 12 steps, towards 0.12 eV/Å. Atoms tagged 0 stayed where the potentials put them, and those tagged 2 moved as one body. The undoped stacks' and crystalline oxides' values were calculated beforehand in the DFT code, with the same PAW files. A threshold shift is the vacuum step of a blank, which is the same stack with a layer of HfO₂, less this stack's.", "check_against_measurements": "This method missed its check: for six elements, differences between mean shifts were 0.32 V off, where 0.25 was allowed and predicting no change gives 0.44. That supports a large change's direction, and not its size. The other quantities are unchecked. No measured shift was compared for Ge. No measured shift was compared for Nb.", "limits": "There is no silicon channel, gate metal or fixed charge, and the layer was put at the interface by hand. The potentials have no explicit long-range electrostatics. PET-MAD's energies favour large dipoles more than r²SCAN's do, so it probably exaggerates differences between layers. The slab's free faces can set its gap. The melt's height is fixed by an assumed volume for each oxide, which the added thickness mostly repeats.", "note": "This is one small glass. Its step scatters from glass to glass by 0.6 to 1.2 V, depending on the layer, so only the mean of many is a prediction. A state's shares are as the DFT code divides it among the atoms, and another division would give other shares.", "zero_of_the_shifts": "The blank only adds HfO₂ to HfO₂, which should shift nothing, yet its vacuum step lies 0.26 ± 0.05 V from that of the stack with no layer, for an unknown cause. So the zero of these shifts is unsure by about that much, and those from the blank were mostly more negative than the measured ones. This layer's mean shift is negative from the blank and positive from the stack with no layer, so the calculation doesn't show which way it moves a threshold.", "threshold_shift_of_all_cells_V": {"mean": -0.16, "standard_error": 0.061, "cells": 126, "mean_from_the_stack_with_no_layer": 0.1}, "r2SCAN": {"vacuum_step_hafnia_less_silica_eV": -1.627, "slab_gap_eV": 3.57, "highest_filled_state_shares": {"Si": 0.0, "O": 0.95, "Hf": 0.03, "Ge": 0.0, "Nb": 0.02}, "lowest_empty_state_shares": {"Si": 0.01, "O": 0.33, "Hf": 0.01, "Ge": 0.01, "Nb": 0.64}, "threshold_shift_V": -0.067, "largest_force_left_eV_per_angstrom": 0.095, "dopants": {"Ge": {"effective_coordination_number": 3.97, "oxygen_bond_angstrom": 1.748, "share_of_its_oxygens_on_Si": 0.5, "share_of_its_oxygens_on_Hf": 0.12}, "Nb": {"effective_coordination_number": 4.48, "oxygen_bond_angstrom": 1.905, "share_of_its_oxygens_on_Si": 0.28, "share_of_its_oxygens_on_Hf": 0.52}}, "Si_O_Si_bridges": 41, "oxygens_on_one_Si": 14, "O_O_bonds": 0}, "structure_from_the_learned_potentials": {"cell_angstrom": [10.5, 10.5, 30.0], "elements": "Si O O O O O Si O O O O O Si Si O Si O O O Si O O O Si O Si Si Si O O Si Si O Si Si Si O O O Si Si O Si O O Si O O O O O Si O Si O O O O Si O Si O Si O O O O O O O O O O O O O O O Hf Hf O O O O O Hf Hf Hf Hf O O O O O O O Hf O Hf Hf O Hf O Hf Hf O O O O O Hf O O O O O O Hf O O O Hf O O Hf Hf O Hf O O Hf O Hf Hf O Hf O O O O O O Hf Hf Ge Nb O O O O Nb O O O O O O Nb Nb O O O O O Ge Nb O O Nb O O", "tags": "110111110011111110000100100001110110001000001000001010101010001011100111111222121221212111212211212222212221112112122112121111122212212211122211111111111111111111111111111", "positions_angstrom": [[9.495, 2.848, 11.587], [1.009, 7.121, 18.72], [5.498, 1.942, 7.94], [5.523, 7.97, 11.96], [5.391, 1.237, 12.11], [3.598, 7.499, 10.214], [2.444, 6.57, 9.598], [1.915, 3.251, 15.614], [8.62, 5.064, 6.841], [3.021, 6.167, 8.147], [2.644, 1.163, 12.216], [9.14, 7.221, 11.57], [4.795, 8.478, 10.62], [4.143, 6.872, 15.091], [4.36, 5.614, 12.095], [1.428, 7.192, 14.087], [5.476, 6.683, 14.159], [2.45, 4.68, 5.938], [6.457, 4.384, 8.169], [3.416, 8.642, 6.402], [3.221, 0.674, 7.58], [8.162, 5.858, 9.468], [1.993, 8.897, 7.198], [6.089, 3.212, 7.118], [4.548, 3.127, 15.132], [8.752, 9.887, 7.463], [2.376, 6.126, 6.632], [6.188, 8.374, 7.953], [5.011, 3.895, 6.115], [3.846, 1.787, 10.052], [2.776, 5.268, 12.16], [3.987, 0.885, 11.386], [9.232, 0.253, 6.163], [8.392, 5.793, 11.083], [2.237, 1.737, 20.006], [0.744, 7.982, 7.724], [3.233, 3.182, 7.933], [9.786, 8.64, 7.635], [1.092, 7.454, 9.26], [7.53, 5.58, 7.957], [8.826, 3.444, 6.742], [0.48, 1.343, 7.781], [0.002, 1.269, 6.221], [3.533, 9.895, 5.371], [2.285, 5.269, 10.587], [3.462, 3.5, 6.334], [7.404, 2.807, 6.27], [4.726, 8.61, 7.335], [8.807, 0.345, 8.782], [3.287, 2.171, 5.427], [7.46, 8.922, 17.068], [3.953, 1.818, 8.482], [0.019, 2.392, 12.781], [2.821, 0.724, 5.974], [2.739, 4.017, 13.21], [9.991, 2.781, 5.814], [1.286, 0.376, 14.427], [9.069, 2.975, 8.284], [5.648, 6.469, 12.554], [6.768, 6.92, 7.534], [9.789, 1.638, 8.841], [0.836, 6.633, 6.794], [3.163, 3.913, 14.811], [7.237, 9.408, 7.289], [4.061, 9.87, 10.873], [10.22, 2.09, 10.317], [9.309, 4.473, 11.43], [3.229, 7.18, 5.721], [1.272, 0.677, 5.46], [7.007, 5.794, 11.969], [3.488, 5.426, 15.366], [6.002, 8.566, 9.536], [0.912, 1.183, 17.059], [7.236, 0.903, 14.133], [8.918, 1.886, 20.905], [10.105, 5.391, 24.58], [2.048, 5.397, 24.619], [7.616, 3.649, 22.811], [0.645, 9.955, 16.029], [0.9, 0.141, 24.2], [9.118, 0.09, 19.008], [10.142, 3.64, 22.622], [2.049, 8.89, 24.619], [6.371, 5.718, 20.407], [4.85, 5.403, 24.561], [10.403, 0.087, 20.56], [3.48, 8.895, 23.084], [10.0, 3.659, 20.5], [2.719, 5.217, 19.176], [5.684, 10.219, 15.934], [4.851, 1.902, 24.562], [1.012, 5.114, 20.373], [10.142, 7.143, 22.623], [4.891, 7.147, 22.602], [1.464, 4.952, 17.557], [9.135, 5.476, 17.247], [8.733, 5.398, 23.107], [3.708, 8.949, 20.943], [8.732, 1.898, 23.106], [0.9, 7.143, 24.201], [7.618, 7.15, 22.811], [6.141, 0.151, 24.194], [4.85, 8.9, 24.558], [2.373, 8.771, 19.064], [0.902, 3.642, 24.201], [2.362, 0.143, 22.801], [4.89, 3.646, 22.606], [0.322, 8.346, 13.832], [9.234, 0.293, 15.987], [3.818, 5.408, 21.019], [6.142, 3.65, 24.194], [6.382, 5.061, 16.966], [6.545, 0.021, 18.825], [7.29, 5.4, 24.624], [6.154, 1.892, 20.369], [2.364, 3.646, 22.804], [10.105, 8.899, 24.578], [7.822, 8.936, 19.332], [6.241, 7.556, 18.686], [2.052, 1.892, 24.619], [4.653, 7.63, 16.422], [6.142, 7.15, 24.191], [2.035, 9.153, 17.167], [2.266, 2.853, 18.811], [5.032, 7.244, 20.487], [7.442, 5.681, 18.511], [0.93, 8.768, 20.575], [3.481, 1.895, 23.087], [7.292, 1.902, 24.629], [7.614, 0.152, 22.812], [5.512, 3.88, 20.48], [7.29, 8.902, 24.625], [3.48, 5.398, 23.086], [5.144, 0.05, 20.429], [2.362, 7.146, 22.799], [8.732, 8.901, 23.105], [9.015, 8.935, 21.006], [4.248, 9.775, 18.641], [2.907, 7.783, 14.508], [4.889, 0.148, 22.605], [10.11, 1.892, 24.575], [10.14, 0.139, 22.62], [10.34, 6.989, 20.483], [7.737, 1.77, 18.964], [1.027, 0.93, 12.831], [0.12, 6.522, 17.013], [0.086, 10.161, 11.974], [8.851, 7.183, 19.104], [7.891, 9.965, 11.857], [0.927, 2.069, 20.89], [6.329, 3.476, 15.909], [8.246, 8.798, 14.149], [7.133, 2.164, 17.089], [0.823, 6.226, 15.249], [7.472, 3.803, 19.343], [7.974, 2.286, 11.717], [6.32, 8.927, 20.797], [7.693, 10.064, 15.431], [9.317, 8.852, 12.528], [1.773, 0.284, 19.479], [1.731, 6.371, 12.737], [9.961, 3.029, 18.502], [4.413, 4.138, 18.918], [10.095, 8.223, 16.571], [7.088, 0.961, 12.41], [5.473, 9.049, 17.317], [9.058, 5.372, 21.006], [3.616, 1.716, 20.836], [1.024, 2.961, 17.325], [7.386, 3.795, 14.599], [3.573, 7.054, 19.043]]}, "structure_after_r2SCAN": {"cell_angstrom": [10.5, 10.5, 30.0], "elements": "Si O O O O O Si O O O O O Si Si O Si O O O Si O O O Si O Si Si Si O O Si Si O Si Si Si O O O Si Si O Si O O Si O O O O O Si O Si O O O O Si O Si O Si O O O O O O O O O O O O O O O Hf Hf O O O O O Hf Hf Hf Hf O O O O O O O Hf O Hf Hf O Hf O Hf Hf O O O O O Hf O O O O O O Hf O O O Hf O O Hf Hf O Hf O O Hf O Hf Hf O Hf O O O O O O Hf Hf Ge Nb O O O O Nb O O O O O O Nb Nb O O O O O Ge Nb O O Nb O O", "tags": "110111110011111110000100100001110110001000001000001010101010001011100111111222121221212111212211212222212221112112122112121111122212212211122211111111111111111111111111111", "positions_angstrom": [[9.53, 2.833, 11.585], [1.074, 7.074, 18.679], [5.498, 1.942, 7.94], [5.531, 7.922, 11.953], [5.44, 1.207, 12.074], [3.594, 7.476, 10.228], [2.443, 6.555, 9.597], [2.013, 3.178, 15.588], [8.62, 5.064, 6.841], [3.021, 6.167, 8.147], [2.69, 1.143, 12.223], [9.185, 7.186, 11.546], [4.798, 8.45, 10.624], [4.189, 6.813, 15.058], [4.406, 5.544, 12.043], [1.478, 7.136, 14.045], [5.518, 6.607, 14.128], [2.45, 4.68, 5.938], [6.457, 4.384, 8.169], [3.416, 8.642, 6.402], [3.221, 0.674, 7.58], [8.184, 5.844, 9.457], [1.993, 8.897, 7.198], [6.089, 3.212, 7.118], [4.638, 3.082, 15.053], [8.752, 9.887, 7.463], [2.376, 6.126, 6.632], [6.188, 8.374, 7.953], [5.011, 3.895, 6.115], [3.86, 1.766, 10.05], [2.821, 5.204, 12.116], [4.024, 0.862, 11.377], [9.232, 0.253, 6.163], [8.428, 5.769, 11.066], [2.29, 1.698, 19.95], [0.744, 7.982, 7.724], [3.233, 3.182, 7.933], [9.786, 8.64, 7.635], [1.094, 7.446, 9.261], [7.53, 5.58, 7.957], [8.826, 3.444, 6.742], [0.48, 1.343, 7.781], [0.002, 1.269, 6.221], [3.533, 9.895, 5.371], [2.303, 5.226, 10.552], [3.462, 3.5, 6.334], [7.404, 2.807, 6.27], [4.726, 8.61, 7.335], [8.807, 0.345, 8.782], [3.287, 2.171, 5.427], [7.505, 8.881, 17.021], [3.953, 1.818, 8.482], [0.057, 2.372, 12.773], [2.821, 0.724, 5.974], [2.794, 3.951, 13.167], [9.991, 2.781, 5.814], [1.31, 0.343, 14.394], [9.069, 2.975, 8.284], [5.678, 6.414, 12.52], [6.768, 6.92, 7.534], [9.789, 1.638, 8.841], [0.836, 6.633, 6.794], [3.239, 3.852, 14.762], [7.237, 9.408, 7.289], [4.078, 9.844, 10.879], [10.244, 2.078, 10.311], [9.346, 4.456, 11.419], [3.229, 7.18, 5.721], [1.272, 0.677, 5.46], [7.045, 5.756, 11.946], [3.539, 5.364, 15.329], [6.002, 8.55, 9.537], [0.932, 1.147, 17.037], [7.26, 0.861, 14.11], [8.977, 1.853, 20.863], [10.17, 5.359, 24.534], [2.113, 5.365, 24.573], [7.681, 3.617, 22.765], [0.699, 9.917, 16.002], [0.965, 0.109, 24.154], [9.178, 0.056, 18.961], [10.208, 3.608, 22.577], [2.114, 8.858, 24.573], [6.429, 5.683, 20.367], [4.915, 5.371, 24.515], [10.456, 0.059, 20.517], [3.546, 8.863, 23.039], [10.069, 3.624, 20.461], [2.785, 5.18, 19.125], [5.728, 10.152, 15.895], [4.916, 1.87, 24.517], [1.072, 5.073, 20.322], [10.207, 7.111, 22.577], [4.956, 7.115, 22.556], [1.509, 4.907, 17.521], [9.184, 5.427, 17.211], [8.798, 5.366, 23.061], [3.762, 8.906, 20.898], [8.798, 1.866, 23.061], [0.966, 7.111, 24.156], [7.684, 7.118, 22.766], [6.206, 0.119, 24.149], [4.915, 8.868, 24.513], [2.424, 8.729, 19.03], [0.967, 3.61, 24.156], [2.427, 0.111, 22.755], [4.955, 3.614, 22.56], [0.38, 8.295, 13.776], [9.283, 0.246, 15.942], [3.874, 5.37, 20.966], [6.208, 3.618, 24.148], [6.444, 5.011, 16.923], [6.597, -0.023, 18.776], [7.355, 5.368, 24.578], [6.212, 1.852, 20.323], [2.43, 3.614, 22.758], [10.171, 8.867, 24.533], [7.883, 8.908, 19.289], [6.295, 7.52, 18.64], [2.117, 1.86, 24.573], [4.688, 7.569, 16.392], [6.208, 7.118, 24.145], [2.098, 9.137, 17.134], [2.32, 2.799, 18.744], [5.094, 7.208, 20.443], [7.493, 5.644, 18.466], [0.974, 8.729, 20.531], [3.547, 1.863, 23.041], [7.358, 1.87, 24.583], [7.68, 0.12, 22.767], [5.572, 3.842, 20.432], [7.355, 8.87, 24.579], [3.546, 5.366, 23.041], [5.2, 0.018, 20.376], [2.427, 7.114, 22.754], [8.798, 8.869, 23.06], [9.067, 8.915, 20.961], [4.299, 9.741, 18.605], [2.959, 7.724, 14.466], [4.954, 0.116, 22.56], [10.175, 1.86, 24.53], [10.206, 0.107, 22.574], [10.396, 6.948, 20.433], [7.79, 1.737, 18.918], [1.064, 0.911, 12.804], [0.166, 6.476, 16.978], [0.122, 10.146, 11.948], [8.912, 7.153, 19.057], [7.938, 9.941, 11.838], [0.992, 2.042, 20.845], [6.396, 3.43, 15.874], [8.314, 8.769, 14.112], [7.172, 2.097, 17.042], [0.876, 6.188, 15.22], [7.51, 3.765, 19.295], [8.014, 2.265, 11.719], [6.374, 8.892, 20.752], [7.739, 10.022, 15.398], [9.368, 8.819, 12.498], [1.825, 0.242, 19.447], [1.785, 6.304, 12.706], [10.009, 2.992, 18.47], [4.475, 4.089, 18.87], [10.16, 8.188, 16.557], [7.131, 0.931, 12.388], [5.519, 8.997, 17.287], [9.114, 5.336, 20.954], [3.669, 1.674, 20.781], [1.062, 2.926, 17.27], [7.507, 3.727, 14.608], [3.632, 7.013, 19.0]]}, "run_times": ["melt and quench of 2 cells with the learned potential PET-MAD, 64 runs (171 atoms): 3,231 to 6,951 s each on 4 vCPUs (AMD EPYC).", "r²SCAN relaxation, 127 runs (171 atoms): 97 to 907 s each on 16 vCPUs (AMD EPYC, Intel Xeon).", "HSE06 single point, 4 runs (171 atoms): 388 to 1,281 s each on 16 vCPUs (AMD EPYC, Intel Xeon)."]}